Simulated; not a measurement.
{"formula": "Y2Pd3Ga4Al", "space_group": "P-4m2", "property": "plasma frequency and Fermi velocity", "method": {"name": "r²SCAN", "program": "The DFT code and BoltzTraP2 26.3.1", "known_error": "In our tests on 28 metals, its plasma frequencies missed the measured ones by 13% in the median and were mostly too high, most of all in the magnets Fe and FeSn, at 1.7 and 2.6 times the measured."}, "notes": ["BoltzTraP2 interpolated the bands from 702 irreducible k-points. The sums over the Fermi surface are at 300 K, without spin–orbit coupling. The plasma frequency is Drude's, unscreened. All electrons are taken to have one mean free path λ, which isn't calculated. Correlations that make electrons heavier are left out."], "values": {"plasma_frequency_eV": 5.23, "rms_fermi_velocity_1e5_m_per_s": 6.12, "resistivity_times_mean_free_path_1e-16_ohm_m2": 11.7, "lowest_plasma_frequency_eV": 3.22, "highest_plasma_frequency_eV": 5.98, "resistivity_times_mean_free_path_along_best_axis_1e-16_ohm_m2": 8.93, "resistivity_times_mean_free_path_along_worst_axis_1e-16_ohm_m2": 30.7}, "structure": {"cell": {"a": 4.106, "c": 10.899}, "sites": [["Y", "2g", 0, 0.5, 0.2528], ["Pd", "1a", 0, 0, 0], ["Pd", "2g", 0, 0.5, 0.6339], ["Ga", "1c", 0.5, 0.5, 0.5], ["Ga", "1d", 0, 0, 0.5], ["Ga", "2g", 0, 0.5, 0.8583], ["Al", "1b", 0.5, 0.5, 0]], "relaxed_in": "r²SCAN", "starting_structure": "a calculated one from the Alexandria database"}, "ground_state": {"method": "r²SCAN", "program": "dft", "energy_above_hull_meV_per_atom": 76, "magnetic_order": "none"}, "notes_on_the_results": {"notes": ["The plasma frequency is 5.98 eV in the ab plane and 3.22 along c, with a root mean square of 5.23. On their own k-mesh, these sums have 0.51 states per eV and atom at the Fermi level.", "The resistivity times λ is 8.93 × 10⁻¹⁶ Ω m² in the ab plane and 30.7 along c, with a harmonic mean of 11.7."]}, "run_times": {"this_property": ["r²SCAN single point with band energies (10 atoms, 256 k-points, bands at 50 k-points): 21 s on 4 vCPUs (AMD EPYC).", "r²SCAN single point with band energies, 6 runs (10 atoms, 256 k-points): from 15 s (bands at 126 k-points) to 68 s (bands at 320 k-points) on 16 vCPUs, summing to 2.9 min.", "BoltzTraP2, band interpolation and Boltzmann transport, 4 runs (10 atoms, 7 bands): from 5 s (50 irreducible k-points) to 8 s (702 irreducible k-points) on 4 vCPUs (AMD EPYC), summing to 27 s.", "Together these used 49 vCPU-minutes."]}}